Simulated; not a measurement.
{"formula": "La3SbSe2", "space_group": "P-3m1", "property": "orbital make-up of the electronic states", "method": {"name": "r²SCAN+rVV10, with Löwdin's projections of the states", "program": "our DFT code", "known_error": "In our tests on 61 crystals, our DFT code and VASP agreed within 0.05 eV on a centre and 1 point on a share nine times in ten, but another choice of orbitals often changes a share by 10 to 60% of itself, and typically moves a centre by 0.1 eV, or by 0.3 for an early metal's d and 0.7 for a metal's p."}, "notes": ["Our DFT code projects the states on free atoms' orbitals, made orthogonal by Löwdin's method, and our own script averages over energy, so counts and shares are approximate.", "A shell's centre is the mean energy of the middle 80% of its filled states, over all its element's atoms, and its marks are the means around their 10% and 90% points. Its count includes its share of the bonds, so a formally empty shell has one too.", "Energies are from the Fermi level, and states are counted down to −12 eV, or −17 for La 5d, Sb 5s, Sb 5p and Se 4p. A shell may have gaps between its marks, so its centre is a mean and needn't be a level. Weight in a distant band can pull a mark far out, and the centre too.", "Densities of states are of both spins, and are converged to about 5%, except beside narrow peaks and in dips. Those at the Fermi level are averaged over about 0.1 eV, so beside a steep edge they take in its tail.", "The rest of the states lies in shells that aren't named, such as most elements' outer s, or in no orbital, as between the atoms. Most metals' empty p shells aren't projected on, so their neighbours' counts and shares take in part of that weight.", "The d shell of La is wide enough to take in part of the neighbours' states, so its weight in the filled states and at the Fermi level can be too high.", "The f shell of La is empty in the free atom, so its count is mixed in from other states, and its weight in the filled states and at the Fermi level depends much on the projection.", "These states are calculated without spin–orbit coupling, which would split Sb 5p and Se 4p."], "values": {"filled_shells": {"La 5d": {"electrons_per_atom": 2.1, "centre_eV": null, "lower_mark_eV": null, "upper_mark_eV": -0.4}, "La 4f": {"electrons_per_atom": 0.2, "centre_eV": -2.14, "lower_mark_eV": -4.5, "upper_mark_eV": -0.2}, "Sb 5s": {"electrons_per_atom": 1.5, "centre_eV": -9.2, "lower_mark_eV": -9.4, "upper_mark_eV": -8.9}, "Sb 5p": {"electrons_per_atom": 3.7, "centre_eV": -2.37, "lower_mark_eV": -3.2, "upper_mark_eV": -1.7}, "Se 4p": {"electrons_per_atom": 4.5, "centre_eV": -4.39, "lower_mark_eV": -5.1, "upper_mark_eV": -3.7}}, "states_at_the_fermi_level_per_eV_per_atom": 0.45, "mean_states_per_eV_per_atom_in_ranges_from_the_fermi_level": {"−1.5 to 0 eV": 0.23, "−0.3 to 0 eV": 0.38, "0 to 0.3 eV": 0.61, "0 to 1.5 eV": 1.35}, "shares_at_the_fermi_level_percent": {"La 5d": 72, "La 4f": 16, "Se 4p": 4, "Sb 5p": 3, "the rest": 5}, "states_at_the_fermi_level_per_eV_per_atom_of_its_element": {"La 5d": 0.64, "La 4f": 0.14, "Sb 5s": 0.002, "Sb 5p": 0.082, "Se 4p": 0.054}}, "structure": {"cell": {"a": 4.418, "c": 10.741}, "sites": [["La", "1a", 0, 0, 0], ["La", "2d", "1/3", "2/3", 0.3215], ["Sb", "1b", 0, 0, 0.5], ["Se", "2d", "1/3", "2/3", 0.841]], "relaxed_in": "r²SCAN+rVV10", "starting_structure": "a calculated one from the Open Quantum Materials Database"}, "ground_state": {"method": "r²SCAN+rVV10", "program": "our DFT code", "energy_above_hull_meV_per_atom": 8, "magnetic_order": "none"}, "notes_on_the_results": {"notes": ["Part of La 5d lies far down, among the s bands, which pull its lower mark down to −8.4 eV, and can pull its centre too, which comes out at −3.07 eV, so neither is given as a value.", "Within 1.5 eV of the Fermi level the density of states, per eV and atom and averaged over about 0.1 eV, is highest (5.69) at the upper end of that range. Within 1.5 eV of the Fermi level it is lowest (0.047) at −1.35 eV."]}, "run_times": {"this_property": ["Our DFT code, r²SCAN+rVV10 single point with density of states (6 atoms, 324 k-points, 1,734-point k-mesh for the density of states): 17 s on 16 vCPUs (AMD EPYC)."]}}